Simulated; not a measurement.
{"reaction": "SnEtCl3 → SnEtCl2 + Cl", "what": "Loss of Cl from trichloro(ethyl)tin as a radical, in the gas", "ligands": {"Et": "ethyl"}, "about": "Each species is calculated as one uncharged molecule in vacuum, in its lowest form found, whatever its form in a real solid, liquid or vapour. Molecules are chosen to fill series, and some have never been made.", "series": ["Loss of Cl from MEtCl3 as a radical, in the gas", "Loss of X from SnEtX3 as a radical, in the gas", "Loss of Cl from SnCl3Z as a radical, in the gas"], "method": {"program": "The DFT code, in Gaussian basis sets, with all electrons and scalar relativity (X2C).", "structures": "Shapes, conformers and spins were searched with the learned potential OrbMol-v2. The lowest few of each spin were then relaxed in PBE0-D3(BJ), which also gave the harmonic vibrations. That used x2c-TZVPPall on C and H, and the energies' basis on other atoms.", "energies": "Single points on those structures, each with a search for lower electronic states, in x2c-TZVPPall (quadruple zeta from K on) with added diffuse functions, and with no counterpoise correction. Open shells are unrestricted, and so is a singlet where that lowers it. Each species has the spin that is lowest in ωB97M-V, which is the main method. ωB97M(2) is a double hybrid.", "CCSD(T)": "On restricted Hartree–Fock orbitals, in x2c-TZVPPall, plus MP2's change on going to x2c-QZVPPall with added diffuse functions. Hf to Hg instead have cc-pwCVTZ-PP and cc-pwCVQZ-PP, with core potentials. The valence is correlated, with any shells just under it, and the rest is frozen. It isn't extrapolated to a complete basis.", "thermal_terms": "An ideal gas at 1 bar, of rigid rotors with PBE0-D3(BJ)'s unscaled harmonic vibrations. The entropy of modes under about 100 cm⁻¹ is damped by Grimme's formula. Only one conformer counts, so entropies and free energies of floppy molecules are rough. All the methods share these terms, and the spin–orbit shift.", "charges_and_bond_orders": "Intrinsic charges and spin populations come from the DFT code's own form of intrinsic atomic orbitals, and bond orders are Wiberg–Mayer indices in similar orbitals.", "spin_orbit_coupling": "Its shift is that of self-consistent two-component PBE0, in a triple-zeta basis with spin–orbit core potentials on heavy atoms. A light degenerate radical has its first-order lowering instead, and a free F, Cl or Br atom has its hydride's shift plus that lowering (an atom's from the DFT code's built-in PBE atom)."}, "check_against_measurements": "On 36 measured main-group bond enthalpies (nearly all to H, halogens or alkyls, and none of them to Ga or In), ωB97M-V is off by a mean of 10 kJ/mol (3.1%), and passes the marks that were set beforehand. Its changes between like molecules are 18% off, and 40 of the 40 clear ones have the right sign. The other methods' mean errors are PBE0-D3(BJ) 4.7% on 39, r²SCAN-D4 5.4% on 39, ωB97M(2) 3.3%, CCSD(T) 3.3% on 38. Cases that the two ωB97M functionals were probably fitted to don't count for those.", "check_of_the_search": "Of 139 random reactions that were searched again, with 2.5 times the effort and other random starts, 0 of 263 species and 2 of 32 saddles came out over 4 kJ/mol lower. The largest fall in a barrier was 41 kJ/mol (13%). The reaction enthalpies moved by a mean of 0.1 kJ/mol (0.04%). That leaves out 1 whose repeat hadn't ended.", "products_less_reactants": {"enthalpy_at_298_K_kJ_per_mol": {"ωB97M-V": 367.3, "PBE0-D3(BJ)": 360.0, "r²SCAN-D4": 357.1, "ωB97M(2)": 369.6, "CCSD(T)": 362.9}, "agreement": "The 5 values agree on its sign. They span 12 kJ/mol, or 3% of ωB97M-V's.", "its_parts_kJ_per_mol": {"ωB97M-V electronic energy": 374.9, "spin–orbit shift": -3.9, "PBE0-D3(BJ) zero-point energy": -5.8, "heating to 298 K": 2.0}, "PBE0-D3(BJ)_entropy_at_298_K_J_per_mol_K": 136, "ωB97M-V_Gibbs_energy_at_1_bar_kJ_per_mol": {"298 K": 327, "500 K": 298, "700 K": 269}, "D3(BJ)_dispersion's_part_of_PBE0's_value_kJ_per_mol": 5.9}, "the_broken_bond_in_PBE0-D3(BJ)": {"ligand": "Cl", "distances_Å": {"Sn–Cl": 2.317}, "bond_order": 0.82, "relaxed_force_constant_N_per_m": 225, "ligand's_intrinsic_charge_e": -0.37, "ligand's_Bader_charge_e": -0.57, "electronic_energy_to_part_the_unrelaxed_fragments_kJ_per_mol": 379, "their_relaxation_afterwards_kJ_per_mol": {"the rest": -13, "the ligand": 0}}, "ceilings_on_the_rate": {"method": "A rough ceiling, as no path was searched: the equilibrium constant, times the rate at which the two products would rejoin if every collision of hard spheres 5 Å across did so, and at most kT/h. A barrier to rejoining, a change of spin or the need to line up makes the real rate lower, perhaps by powers of ten. It's the forward rate alone, in the high-pressure limit, so a small molecule at a reactor's pressure can be far slower, and a surface far faster. The rates aren't checked against measurements, and an error of 10 kJ/mol changes one 8-fold at 300 °C. The methods share their entropies, whose error can be tenfold too, and isn't in the spread.", "200 °C": {"log10_of_the_rate_per_s": {"ωB97M-V": -23.5, "PBE0-D3(BJ)": -22.7, "r²SCAN-D4": -22.4, "ωB97M(2)": -23.7, "CCSD(T)": -23.0}, "spread_across_methods_in_powers_of_ten": 1.4, "in_ωB97M-V": {"set_by": "the products' parting", "ΔH_kJ_per_mol": 367, "log10_of_the_prefactor_of_exp(−ΔH/RT)_per_s": 17.1}}, "300 °C": {"log10_of_the_rate_per_s": {"ωB97M-V": -16.4, "PBE0-D3(BJ)": -15.7, "r²SCAN-D4": -15.5, "ωB97M(2)": -16.6, "CCSD(T)": -16.0}, "spread_across_methods_in_powers_of_ten": 1.1, "in_ωB97M-V": {"set_by": "the products' parting", "ΔH_kJ_per_mol": 367, "log10_of_the_prefactor_of_exp(−ΔH/RT)_per_s": 17.1}}, "400 °C": {"log10_of_the_rate_per_s": {"ωB97M-V": -11.4, "PBE0-D3(BJ)": -10.9, "r²SCAN-D4": -10.7, "ωB97M(2)": -11.6, "CCSD(T)": -11.1}, "spread_across_methods_in_powers_of_ten": 1.0, "in_ωB97M-V": {"set_by": "the products' parting", "ΔH_kJ_per_mol": 367, "log10_of_the_prefactor_of_exp(−ΔH/RT)_per_s": 17.1}}}, "species": [{"species": "SnEtCl3", "name": "trichloro(ethyl)tin", "formula": "C2H5Cl3Sn", "spin": "singlet", "starts_relaxed": {"by the learned potential": 16, "by DFT, until clearly higher": 3}, "in_PBE0-D3(BJ)": {"bonds_to_the_centre": [{"ligand": "Et", "count": 1, "distances_Å": {"Sn–C": 2.131}, "bond_order": 0.84, "relaxed_force_constant_N_per_m": 208, "ligand's_intrinsic_charge_e": -0.16}, {"ligand": "Cl", "count": 3, "distances_Å": {"Sn–Cl": 2.316}, "bond_order": 0.82, "relaxed_force_constant_N_per_m": 226, "ligand's_intrinsic_charge_e": -0.37}], "angles_degrees": {"C–Sn–Cl": [111, 114], "Cl–Sn–Cl": [106, 107]}, "centre's_charge_e": {"intrinsic": 1.26, "Bader": 1.9}, "dipole_moment_D": 3.79, "highest_filled_level_eV": -8.72, "orbital_gap_eV": 6.72, "zero_point_energy_kJ_per_mol": 180.8, "entropy_at_298_K_J_per_mol_K": 420, "strongest_harmonic_infrared_bands_[cm⁻¹,km/mol]": [[365, 24], [381, 142], [693, 21], [1217, 25], [3050, 17]], "atoms_Å": "Sn 0.000 0.000 0.000; C 1.600 -2.473 -0.761; C 0.977 -1.254 -1.419; H 2.351 -2.193 -0.021; H 0.851 -3.090 -0.263; H 2.092 -3.095 -1.513; H 0.214 -1.517 -2.152; H 1.715 -0.620 -1.912; Cl -1.688 -1.135 1.107; Cl -0.962 1.887 -0.930; Cl 1.473 0.733 1.631"}}, {"species": "SnEtCl2", "name": "dichloro(ethyl)tin", "formula": "C2H5Cl2Sn", "spin": "doublet", "⟨S²⟩_in_ωB97M-V": 0.757, "starts_relaxed": {"by the learned potential": 24, "by DFT, until clearly higher": 3}, "in_PBE0-D3(BJ)": {"bonds_to_the_centre": [{"ligand": "Et", "count": 1, "distances_Å": {"Sn–C": 2.203}, "bond_order": 0.83, "relaxed_force_constant_N_per_m": 130, "ligand's_intrinsic_charge_e": -0.12}, {"ligand": "Cl", "count": 2, "distances_Å": {"Sn–Cl": 2.358}, "bond_order": 0.85, "relaxed_force_constant_N_per_m": 191, "ligand's_intrinsic_charge_e": -0.4}], "angles_degrees": {"C–Sn–Cl": [105], "Cl–Sn–Cl": [104]}, "centre's_charge_e": {"intrinsic": 0.91, "Bader": 1.36}, "centre's_intrinsic_spin_population": 0.59, "dipole_moment_D": 3.8, "highest_filled_level_eV": -6.74, "orbital_gap_eV": 2.7, "zero_point_energy_kJ_per_mol": 175.0, "entropy_at_298_K_J_per_mol_K": 392, "strongest_harmonic_infrared_bands_[cm⁻¹,km/mol]": [[345, 116], [677, 14], [953, 15], [1147, 83], [3034, 11]], "atoms_Å": "Sn 0.000 0.000 0.000; C 0.357 -0.554 -2.986; C 0.496 -1.323 -1.690; H -0.658 -0.182 -3.131; H 0.594 -1.210 -3.830; H 1.039 0.297 -3.027; H -0.198 -2.160 -1.603; H 1.510 -1.670 -1.494; Cl 1.338 1.916 -0.314; Cl -2.185 0.758 -0.463"}}, {"species": "Cl", "name": "chlorine atom", "formula": "Cl", "smiles": "[Cl]", "spin": "doublet", "⟨S²⟩_in_ωB97M-V": 0.752}], "run_times": ["search over shapes, conformers and spins, with the learned potential OrbMol-v2, 2 runs (10 to 11 atoms): 35 to 46 s each on 4 vCPUs (AMD EPYC).", "PBE0-D3(BJ) relaxations and vibrations, in the DFT code (11 atoms): 256 s on 8 vCPUs (AMD EPYC).", "single points in four functionals, with PBE0's charges and bond orders, in the DFT code (11 atoms): 89 s on 8 vCPUs (AMD EPYC).", "PBE0-D3(BJ) relaxations and vibrations, in the DFT code, 2 runs (1 to 10 atoms): 5 to 523 s each on 4 vCPUs (AMD EPYC, Intel Xeon).", "single points in four functionals, with PBE0's charges and bond orders, in the DFT code, 2 runs (1 to 10 atoms): 7 to 82 s each on 4 vCPUs (AMD EPYC, Intel Xeon).", "PBE0 single points without and with spin–orbit coupling, in the DFT code, 3 runs (2 to 11 atoms): 3 to 40 s each on 4 vCPUs (AMD EPYC).", "CCSD(T) in a triple-zeta basis, and MP2 in a quadruple-zeta one, in the DFT code, 2 runs (10 to 11 atoms): 105 to 202 s each on 16 vCPUs (AMD EPYC).", "CCSD(T) in a triple-zeta basis, and MP2 in a quadruple-zeta one, in the DFT code (1 atoms): 4 s on 4 vCPUs (AMD EPYC).", "PBE0-D3(BJ) single points of the two unrelaxed fragments, in the DFT code (10 atoms): 7 s on 4 vCPUs (AMD EPYC)."]}